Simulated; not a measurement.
{"formula": "CsBC2F8", "space_group": "P2_1/m", "property": "band gap under pressure", "method": {"name": "r²SCAN, from cells of slightly less and more volume with the shape and atoms relaxed, at 0 K", "program": "dft", "known_error": "In our tests of r²SCAN on nine mostly stiff crystals without moments, the gap's dE/d ln V was on average 1.0 eV from the measured one and its dE/dP 7 meV per GPa, though a soft crystal's error per GPa can be many times that."}, "notes": ["The remaining notes are on the crystal's structure and ground state.", "The gap of a halide in r²SCAN is typically 25 to 35% too narrow, by our tests."], "caution": "Some of these results are doubtful; see the notes after them.", "structure": {"cell": {"a": 5.966, "b": 7.516, "c": 8.189, "beta": 101.09}, "sites": [["Cs", "2e", 0.0113, 0.25, 0.2248], ["B", "2e", 0.6815, 0.25, 0.799], ["C", "2e", 0.422, 0.25, 0.8366], ["C", "2e", 0.6874, 0.25, 0.5975], ["F", "2e", 0.4253, 0.25, 1.0041], ["F", "2e", 0.4783, 0.25, 0.4949], ["F", "4f", 0.2018, 0.6061, 0.451], ["F", "4f", 0.2062, 0.5971, 0.1268], ["F", "4f", 0.2953, 0.1057, 0.7757]], "relaxed_in": "r²SCAN", "starting_structure": "a measured one from the Crystallography Open Database"}, "values": {"gap_slope_with_pressure_meV_per_GPa": 262, "gap_slope_with_log_volume_eV": -3.5, "least_direct_gap_slope_with_log_volume_eV": -4.04, "hydrostatic_bulk_modulus_GPa": 13.3}, "ground_state": {"method": "r²SCAN", "program": "dft", "energy_above_hull_meV_per_atom": 310, "band_gap_eV": 7.29, "magnetic_order": "none"}, "notes_on_the_results": {"notes": ["With 2% less and more volume (steps of 0.02 in ln V), and the shape and atoms relaxed, the pressure changes by +0.29 and −0.24 GPa, which is a bulk modulus of 13.3 GPa. Each 1% of volume changes a by 0.36%, b by 0.28% and c by 0.35%, and the angles too.", "The r²SCAN gap changes by +71 meV when squeezed and by −69 meV when stretched, so dE/d ln V is −3.50 eV and dE/dP is 262.4 meV per GPa.", "The least direct gap changes by +82 meV when squeezed and by −80 meV when stretched, so its dE/d ln V is −4.04 eV and its dE/dP is 303.0 meV per GPa.", "Its elastic constants didn't settle whether the structure is mechanically stable, and these results are for it with its symmetry kept."]}, "run_times": {"this_property": ["r²SCAN relaxation in a fixed cell, 9 runs (24 atoms, 120 k-points): from 15 s (2 steps) to 33 s (7 steps) on 16 vCPUs (AMD EPYC), summing to 3.5 min.", "r²SCAN single point with band energies, 3 runs (24 atoms, bands at 39 k-points): from 8 s (36 k-points) to 8 s (30 k-points) on 16 vCPUs (AMD EPYC), summing to 24 s.", "Together these used 62 vCPU-minutes."]}}